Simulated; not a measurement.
{"formula": "Y2Pd3AuGe4", "space_group": "P-4m2", "property": "electric field gradients and quadrupole couplings", "method": {"name": "r²SCAN", "program": "our DFT code", "known_error": "These runs use's own PAW data, which differ from the ground state's."}, "notes": ["The gradients are for atoms at rest. Vzz is the tensor's principal value of largest size. A coupling is the size of eQVzz/h, for the isotope's tabulated quadrupole moment Q (Stone, IAEA, INDC(NDS)-0833, 2021). A site's number counts its element's sites in the structure's order.", "Spin–orbit coupling is left out, which can move the gradients at and beside Au. In our tests it moved some heavy elements' by next to nothing, and Bi's in Bi₂Se₃ by over half."], "caution": "Some of these results are doubtful; see the notes after them.", "structure": {"cell": {"a": 4.249, "c": 10.333}, "sites": [["Y", "2g", 0, 0.5, 0.2492], ["Pd", "1a", 0, 0, 0], ["Pd", "2g", 0, 0.5, 0.6273], ["Au", "1b", 0.5, 0.5, 0], ["Ge", "1c", 0.5, 0.5, 0.5], ["Ge", "1d", 0, 0, 0.5], ["Ge", "2g", 0, 0.5, 0.8597]], "relaxed_in": "r²SCAN", "starting_structure": "a calculated one from the Alexandria database"}, "values": {"sites": {"Y": {"Vzz_1e21_V_per_m2": 2.59, "asymmetry": 0.21}, "Pd1": {"Vzz_1e21_V_per_m2": -0.33, "asymmetry": 0.0, "isotope": "105Pd", "quadrupole_coupling_size_MHz": 5.27, "highest_NQR_line_MHz": 1.58}, "Pd2": {"Vzz_1e21_V_per_m2": -0.34, "asymmetry": 0.91, "isotope": "105Pd", "quadrupole_coupling_size_MHz": 5.43, "highest_NQR_line_MHz": 1.46}, "Au": {"Vzz_1e21_V_per_m2": -4.04, "asymmetry": 0.0, "Vzz_axis": "along c", "isotope": "197Au", "quadrupole_coupling_size_MHz": 53.4, "highest_NQR_line_MHz": 26.7}, "Ge1": {"Vzz_1e21_V_per_m2": -7.29, "asymmetry": 0.0, "isotope": "73Ge", "quadrupole_coupling_size_MHz": 34.6, "highest_NQR_line_MHz": 5.76}, "Ge2": {"Vzz_1e21_V_per_m2": -7.24, "asymmetry": 0.0, "isotope": "73Ge", "quadrupole_coupling_size_MHz": 34.3, "highest_NQR_line_MHz": 5.72}, "Ge3": {"Vzz_1e21_V_per_m2": 1.5, "asymmetry": 0.78, "isotope": "73Ge", "quadrupole_coupling_size_MHz": 7.09, "highest_NQR_line_MHz": 1.12}}}, "ground_state": {"method": "r²SCAN", "program": "our DFT code", "energy_above_hull_meV_per_atom": 45, "magnetic_order": "none"}, "notes_on_the_results": {"notes": ["At Au, a coarser mesh of k-points changes the gradient by 10%.", "By Löwdin's projections in our DFT code, Au's d orbitals hold 9.57 electrons, and dxy + dx²−y² − (dxz + dyz)/2 − dz² is +0.02, with z along the axis of Vzz. These counts move charge from anions to cations, so they compare only between sites with like neighbours, and to about 0.03 electron. A positive imbalance makes Vzz more positive, but uneven p orbitals, which aren't counted, often outweigh it.", "The gradient at Pd1 and Pd2 is what is left of large parts that cancel. In our repeats of gradients over 0.3 × 10²¹ V/m² that passed our other checks, our DFT code's and VASP's sizes differed by over a quarter at 3 of 36 sites of Pd.", "The gradient at Au is less sure than the known error says. Those of linear gold(I) were 11 to 38% too small, and those of square-planar gold(III) up to 1.9 mm/s off, most of all where the measured one is near zero.", "At Y, Pd1, Pd2, Ge1, Ge2 and Ge3, a coarser mesh of k-points may change the gradient by up to a quarter, or by 0.04 × 10²¹ V/m² where it is small.", "Where the asymmetry is near 1, Vzz's sign and axis say little."]}, "run_times": {"this_property": ["Our DFT code, r²SCAN single point with electric field gradients (10 atoms, 2,250 k-points): 3.9 min on 4 vCPUs (Intel Xeon).", "Our DFT code, r²SCAN single point with electric field gradients on a coarser k-mesh as a check (10 atoms, 968 k-points): 1.9 min on 4 vCPUs (Intel Xeon).", "Our DFT code, r²SCAN single point (10 atoms, 486 k-points): 49 s on 4 vCPUs (AMD EPYC).", "Together these used 27 vCPU-minutes."]}}